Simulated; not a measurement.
{"formula": "BaLaAl2Ge", "space_group": "Cmcm", "property": "relaxed structure and formation energy", "method": {"name": "r²SCAN", "program": "dft", "known_error": "On alloys and other crystals with few anions or none in our tests, it missed measured formation enthalpies by 0.05 eV per atom and volumes by 1.5% on average. Its competing phases and elements may have used any of our builds. Put on one zero, their energies agreed within 0.13 meV per atom in nine of ten, but about one magnetic run in fifty ended in another state."}, "notes": ["A learned potential took the relaxation's first steps, and DFT finished it. No distortion of lower symmetry was looked for, except any that an order of spins or orbitals brings, so the crystal may be unstable against one.", "The hull is built from a list of measured and predicted phases of these elements, in the same method. Most of those were relaxed by a learned potential and then loosely by DFT, which in a few left the potential's cell as it was.", "The states at the Fermi level are averaged over about 0.1 eV.", "A label such as Al1 counts that element's sites, in the structure's order.", "Our list of phases has no other structure of this formula, so none was compared."], "values": {"formation_energy_eV_per_atom": -0.614, "energy_above_hull_meV_per_atom": 14, "cohesive_energy_eV_per_atom": 4.02, "band_gap_eV": 0.0, "states_at_fermi_level_per_eV_per_atom": 0.38, "unenhanced_sommerfeld_coefficient_mJ_per_K2_per_mol_of_atoms": 0.9, "density_g_per_cm3": 4.71, "volume_Å3_per_atom": 28.38, "magnetic_order": "none", "dimensions_of_bonding": 3, "is_polar": false, "nearest_neighbours_Å": {"Al–Ge": 2.53, "Al–Al": 2.56, "Ba–Ge": 3.35, "La–Al": 3.38}, "neighbours": {"Ba": "5 Ge (4 at 3.35 and 1 at 3.99 Å), 2 Al at 3.44 Å, 6 Ba (2 at 4.24 and 4 at 4.26 Å) and 2 La at 4.27 Å", "La": "10 Al (6 at 3.38 and 4 at 3.44 Å) and 2 Ge at 3.49 Å", "Al1": "2 Ge at 2.53 Å, 1 Al at 2.56 Å, 4 La at 3.38 Å and 2 Ba at 3.44 Å", "Al2": "3 Al (1 at 2.56 and 2 at 2.66 Å) and 6 La (2 at 3.38 and 4 at 3.44 Å)", "Ge": "2 Al at 2.53 Å (113° apart), 5 Ba (4 at 3.35 and 1 at 3.99 Å) and 2 La at 3.49 Å"}, "lowest_mixture_of_other_formulas": [{"formula": "LaAl2", "space_group": "Fd-3m", "share_of_atoms": 0.36, "formation_energy_eV_per_atom": -0.541, "structure_is_from": "the Materials Project"}, {"formula": "Ba3Al2Ge2", "space_group": "Immm", "share_of_atoms": 0.28, "formation_energy_eV_per_atom": -0.586, "structure_is_from": "the Materials Project"}, {"formula": "LaAlGe", "space_group": "I4_1md", "share_of_atoms": 0.24, "formation_energy_eV_per_atom": -0.803, "structure_is_from": "the Materials Project"}, {"formula": "Ba2Ge", "space_group": "Pnma", "share_of_atoms": 0.12, "formation_energy_eV_per_atom": -0.64, "structure_is_from": "the Materials Project"}], "energy_above_that_mixture_meV_per_atom": 14}, "structure": {"cell": {"a": 4.238, "b": 28.574, "c": 4.688}, "sites": [["Ba", "4c", 0, 0.2, 0.25], ["La", "4c", 0, 0.5701, 0.25], ["Al", "4c", 0, 0.8881, 0.25], ["Al", "4c", 0, 0.9778, 0.25], ["Ge", "4c", 0, 0.3395, 0.25]], "relaxed_in": "r²SCAN", "before_relaxation": {"source": "a calculated one, made by putting other elements into a structure from the Materials Project or the Crystallography Open Database and relaxing it with the learned potential PET-OMat", "space_group": "Cmcm", "cell": {"a": 4.26, "b": 28.669, "c": 4.67}, "sites": [["Ba", "4c", 0, 0.1993, 0.25], ["La", "4c", 0, 0.57, 0.25], ["Al", "4c", 0, 0.8889, 0.25], ["Al", "4c", 0, 0.9782, 0.25], ["Ge", "4c", 0, 0.3402, 0.25]]}}, "notes_on_the_results": {"notes": ["The formation energy is relative to bcc Ba, double hcp La, fcc Al and diamond Ge.", "No lower state came from starting with parallel or opposed spins."]}, "run_times": {"relaxation_and_ground_state": ["The learned potential PET-MAD, first guess at the structure, which DFT may not use (10 atoms): 11 s on 4 vCPUs (AMD EPYC).", "r²SCAN single point, 7 runs (10 atoms): from 11 s (120 k-points, light settings) to 39 s (120 k-points, spin-polarised, light settings) on 4 vCPUs (AMD EPYC), summing to 2.4 min.", "r²SCAN single point, 5 runs: from 11 s (10 atoms, 432 k-points) to 19 s (20 atoms, 100 k-points, spin-polarised, light settings) on 16 vCPUs (AMD EPYC), summing to 78 s.", "r²SCAN relaxation (10 atoms, 160 k-points, 7 steps): 14 s on 16 vCPUs (AMD EPYC).", "r²SCAN single point with band energies (10 atoms, 243 k-points, bands at 177 k-points): 13 s on 16 vCPUs (AMD EPYC).", "Together these used 38 vCPU-minutes."]}}